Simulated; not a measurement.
{"formula": "MgHfIrAl", "space_group": "F-43m", "property": "Raman spectrum", "method": {"name": "harmonic modes at Γ, from force constants, Born charges and Raman tensors by perturbation theory in r²SCAN, with Placzek's formula for a powder's areas at 532 nm and 300 K, off resonance", "program": "The DFT code, with our own scripts for the modes, their symmetries and their areas", "known_error": "In our tests on 40 insulators, half of 110 measured Raman lines were met within 1.4%, and nine in ten within 7%; the line of largest area was the one that is measured strongest in 8 of 10 crystals (whose spectra we took from memory), and no efficiency was set against a measured one."}, "notes": ["Strongest means of largest area. Widths aren't calculated, and a narrow line may stand taller.", "Polar modes are given at their transverse frequencies, with only the Raman area that is scattered within about 15 cm⁻¹ of those. Their longitudinal and oblique waves scatter at other frequencies, and are left out of the lines, the total and the shares.", "Stability away from Γ wasn't calculated.", "The values leave out spin–orbit coupling.", "The remaining notes are on the crystal's structure and ground state.", "In an intermetallic compound, boride, carbide or silicide of a transition metal, the gap in r²SCAN can be too wide as well as too narrow."], "caution": "Some of these results are doubtful; see the notes after them.", "values": {"lines_allowed_by_symmetry": 3, "strongest_line_cm-1": 232, "strongest_line_percent_of_area": 48, "strongest_line_efficiency_1e-9_per_cm_per_sr": 3300, "total_efficiency_1e-9_per_cm_per_sr": 6900, "lines": [{"frequency_cm-1": 140, "symmetry": "T2", "area_percent_of_strongest": 68, "kinetic_energy_and_motion": "Ir 54%, Hf 35%"}, {"frequency_cm-1": 232, "symmetry": "T2", "area_percent_of_strongest": 100, "kinetic_energy_and_motion": "Al 60%, Hf 20%, Mg 20%"}, {"frequency_cm-1": 342, "symmetry": "T2", "area_percent_of_strongest": 42, "kinetic_energy_and_motion": "Mg 66%, Al 31%"}], "optical_modes_by_where_symmetry_allows_them": {"Raman and infrared": "3T2"}, "mean_electronic_permittivity": 16.41}, "structure": {"cell": {"a": 6.387}, "sites": [["Mg", "4a", 0, 0, 0], ["Hf", "4c", 0.25, 0.25, 0.25], ["Ir", "4b", 0.5, 0.5, 0.5], ["Al", "4d", 0.75, 0.75, 0.75]], "relaxed_in": "r²SCAN", "starting_structure": "a calculated one from the Open Quantum Materials Database"}, "ground_state": {"method": "r²SCAN", "program": "dft", "energy_above_hull_meV_per_atom": 56, "magnetic_order": "none"}, "notes_on_the_results": {"notes": ["The line at 140 cm⁻¹ is 68% as strong as the strongest, so the calculation's error could make them change places.", "With a least direct gap of only 1.66 eV in r²SCAN, the Raman strengths are rough, and in our test a gap of 1.2 eV gave ZnO the wrong strongest line. They grow fast as a gap narrows, so any error in the gap shows in them, and a laser of 2.33 eV that is near the real gap, or above it, gives other strengths, by resonance."]}, "run_times": {"this_property": ["r²SCAN DFPT Γ-point phonons, permittivity and Born charges with their ground state (4 atoms, 6×6×6 k-mesh, further k-points of its own for the field's response): 23 s on 4 vCPUs (Intel Xeon).", "r²SCAN DFPT Raman tensors and χ⁽²⁾ with their ground state (4 atoms, 5×5×5 k-mesh, 8×8×8 k-mesh for the density and further k-points of its own for the field's response): 34 s on 16 vCPUs (Intel Xeon).", "Together these used 11 vCPU-minutes."]}}